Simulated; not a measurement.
{"formula": "La2Hf2O5Te2", "space_group": "I4/mmm", "property": "dielectric response", "method": {"name": "r²SCAN perturbation theory for the field, and r²SCAN+rVV10 finite displacements for the vibrations, at 0 K", "program": "dft", "known_error": "In our tests against measurements, in r²SCAN, electronic permittivities over 5, in transition metals' compounds, were typically 16% too high (12 crystals), and static ones under 20 in those compounds were 13% off (10, mostly measured at room temperature)."}, "notes": ["The indices and the reflectance, at normal incidence, hold well below the gap and above the vibrations, and the polarisability is by Clausius and Mossotti's relation. A single permittivity is a mean over directions, and the single index and the reflectance follow from the mean electronic permittivity. The principal indices are listed lowest first, and the birefringence is their spread.", "Tensors have x along a and y in the plane of a and b, and a Born tensor is that of the atom at its site's listed position, with a row for each direction of the field. An element's sites are numbered in the structure's order.", "The listed frequencies are harmonic, at Γ and transverse, with each degenerate set given once. Stability away from Γ wasn't calculated.", "The values leave out spin–orbit coupling.", "The remaining notes are on the crystal's structure and ground state.", "The gap in r²SCAN+rVV10 is typically 20 to 30% too narrow, by our tests.", "With spin–orbit coupling a gap in r²SCAN+rVV10 is usually too narrow, so it needn't be nearer the real one than the gap without."], "structure": {"cell": {"a": 4.088, "c": 26.786}, "sites": [["La", "4e", 0, 0, 0.3509], ["Hf", "4e", 0, 0, 0.0719], ["O", "2a", 0, 0, 0], ["O", "8g", 0, 0.5, 0.0897], ["Te", "4e", 0, 0, 0.1998]], "relaxed_in": "r²SCAN+rVV10", "starting_structure": "a calculated one from the Alexandria database"}, "values": {"static_permittivity": 15.8, "electronic_permittivity": 6.12, "ionic_permittivity": 9.65, "refractive_index": 2.47, "principal_refractive_indices": [2.33, 2.543, 2.543], "birefringence": 0.213, "reflectance_below_the_gap": 0.18, "electronic_polarisability_Å3_per_formula_unit": 33.7, "static_permittivity_tensor": [[17.1, 0, 0], [0, 17.1, 0], [0, 0, 13.2]], "electronic_permittivity_tensor": [[6.47, 0, 0], [0, 6.47, 0], [0, 0, 5.43]], "born_charges_e": [{"site": "La", "mean": 3.77, "tensor": [[4.28, 0, 0], [0, 4.28, 0], [0, 0, 2.75]]}, {"site": "Hf", "mean": 5.86, "tensor": [[5.14, 0, 0], [0, 5.14, 0], [0, 0, 7.3]]}, {"site": "O1", "mean": -3.37, "tensor": [[-0.9, 0, 0], [0, -0.9, 0], [0, 0, -8.31]]}, {"site": "O2", "mean": -2.9, "tensor": [[-2.14, 0, 0], [0, -4.35, 0], [0, 0, -2.22]]}, {"site": "Te", "mean": -2.14, "tensor": [[-2.48, 0, 0], [0, -2.48, 0], [0, 0, -1.45]]}], "infrared_active_frequencies_cm-1": [93, 93, 152, 153, 195, 261, 382, 482, 864], "permittivity_that_each_adds": [0.32, 0.92, 0.25, 1.45, 0.02, 4.44, 1.01, 0.83, 0.4], "other_optical_frequencies_cm-1": [36, 73, 100, 150, 157, 220, 261, 290, 296, 470, 483], "highest_polar_longitudinal_frequency_cm-1": 966}, "ground_state": {"method": "r²SCAN+rVV10", "program": "dft", "energy_above_hull_meV_per_atom": 104, "magnetic_order": "none"}, "notes_on_the_results": {"notes": ["Of the 9.65 that the ions add to the mean permittivity, 4.44 comes from the vibration at 261 cm⁻¹ (kinetic energy 91% O), 1.45 from that at 153 cm⁻¹ (63% La and 31% Te) and 1.01 from that at 382 cm⁻¹ (92% O). The lowest vibration that adds 0.1 or more is at 93 cm⁻¹ (46% Hf and 42% Te), and adds 0.32. The polar vibrations' mean frequency, weighted by what each adds and taken over inverse squares, is 182 cm⁻¹.", "The lowest optical vibration's kinetic energy is 36% Hf, 32% La and 25% Te, and the highest one's 97% O.", "The structure's symmetry forbids piezoelectricity."]}, "run_times": {"this_property": ["r²SCAN+rVV10 finite-difference Γ-point phonons with their ground state (11 atoms, 81 k-points): 43 s on 16 vCPUs (Intel Xeon).", "r²SCAN DFPT permittivity and Born charges with their ground state (11 atoms, 81 k-points, further k-points of its own for the field's response): 53 s on 16 vCPUs (Intel Xeon).", "Together these used 26 vCPU-minutes."]}}